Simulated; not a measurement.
{"formula": "In2GeSe", "space_group": "I-42d", "property": "point defect", "of": {"defect": "F on Se's site"}, "method": {"name": "r²SCAN+rVV10 supercell at one k-point, searched from several starting structures in PBEsol, corrected for its size, and set against HSE06's band edges", "program": "VASP 6.6.1, with our DFT code for the band edges and the permittivity, and pydefect 0.10.1 for the correction", "known_error": "Twenty donors' levels were 0.15 eV from measured ones on average, but the seven deeper than 0.1 eV were 0.4 off and the worst 1.4; formation energies were 0.5 eV off for Schottky and Frenkel pairs, nearly all in halides, and a like calculation of neutral oxygen vacancies was 0.8 eV off."}, "notes": ["Charges from +1 to −1 were calculated, in a supercell of 48 atoms whose images lie 11.5 Å apart. There, at one mean-value k-point, away from Γ, VASP relaxed twelve defect structures with PBEsol, and then, with r²SCAN+rVV10, the best at each charge that the defect held. A relaxation stops, often at its first step in the second functional, once it is predicted to gain under 4 meV more in the first or 8 meV in the second, and that gain is counted. One that runs out of steps may have up to 50 meV left. The size correction (after Kumagai and Oba) uses a static permittivity of 15.5 to 17.1 by axis, from our DFT code's perturbation theory with r²SCAN. That functional gives this crystal a direct gap of only 0.24 eV, so the permittivity is a rough one, from a coarse k-mesh that avoids the points of high symmetry.", "F₂ is taken as no richer than at 1000 K and 1 bar, and all else is at 0 K.", "Only the nearest neighbours are listed, so longer bonds may be left out."], "caution": "Some of these results are doubtful; see the notes after them.", "structure": {"cell": {"a": 6.122, "c": 12.458}, "sites": [["In", "8d", 0.2283, 0.25, 0.125], ["Ge", "4a", 0, 0, 0], ["Se", "4b", 0, 0, 0.5]], "relaxed_in": "r²SCAN+rVV10", "starting_structure": "a calculated one from the Alexandria database"}, "values": {"host_band_gap_eV": 0.49, "stable_charges": [1, 0], "further_charges_may_be_stable": true, "transition_levels": [{"charges": "+1/0", "above_valence_band_eV": null, "below_conduction_band_eV": null}], "formation_energy_with_fermi_level_at_valence_band_top_eV": {"+1": 0.81, "0": null, "-1": 1.8}, "formation_energy_with_fermi_level_in_mid_gap_eV": 1.06, "growth_for_these_energies": {"favours_the_defect": "most", "chemical_potentials_from_elements_at_0_K_eV": {"F": -3.78, "Se": -1.31}, "in_equilibrium_with": ["the phases into which the crystal would decompose, in its place", "elemental In", "solid InSe from the Materials Project", "solid InF₂ from Alexandria"]}}, "ground_state": {"method": "r²SCAN+rVV10", "program": "our DFT code", "energy_above_hull_meV_per_atom": 15, "magnetic_order": "none"}, "notes_on_the_results": {"notes": ["Aligned by the mean electrostatic potential, HSE06's valence-band top lies 0.12 eV below r²SCAN+rVV10's, and its conduction-band bottom 0.15 eV above r²SCAN+rVV10's, whose gap is 0.21 eV with the supercell's settings. Unless it is said below, a deep level stays put while those edges move, so its depth changes by that edge's shift.", "The level (+1/0) isn't settled: at a charge of 0, not every starting structure settled in the search for a distortion that traps its electron. It isn't known whether the defect can turn negative.", "At a charge of +1, it has 3 In at 2.34 to 2.48 Å, where Se had 4 In at 2.74 Å (of which 1 In is now 3.73 Å away), and lies 0.6 Å off the site.", "At a charge of −1 it or the atoms near it can rearrange, but the best such structure that was found misses being stable by 0.02 eV where it comes nearest: it has 2 In at 2.23 Å, where Se had 4 In at 2.74 Å (of which 2 In are now 3.14 to 3.21 Å away), and lies 1.3 Å off the site, and 2 In atoms have moved 0.7 to 0.8 Å towards the defect's site.", "These energies put the crystal 15 meV per atom above its competing phases of other formulas, which is within the functional's error, so it is taken as level with them, which narrows the chemical potentials' range or fixes them.", "These further numbers aren't settled. By r²SCAN+rVV10's own states, at +1, 0 and −1, (+1/0) lies 0.31 eV inside the conduction band.", "These numbers aren't settled, and are only for information. With the Fermi level at the valence-band top, the formation energy came out at 1.30 eV or less at a charge of 0. A bound isn't a run's energy, but that of the next charge with a weakly bound carrier added.", "The remaining notes are on the crystal's structure and ground state.", "In r²SCAN+rVV10, a gap as narrow as this crystal's is often half the real one, or less."]}, "run_times": {"this_property": ["Our DFT code, r²SCAN single point, 2 runs (8 atoms): 6 s (36 k-points) and 12 s (200 k-points) on 4 vCPUs (AMD EPYC).", "Our DFT code, r²SCAN single point with band energies, 4 runs (8 atoms): from 7 s (75 k-points, bands at 4 k-points) to 19 s (5×5×5 k-mesh, bands at 70 k-points) on 4 vCPUs, summing to 47 s.", "Our DFT code, HSE06 single point with band energies, 2 runs (8 atoms, 75 k-points): 56 s (bands at 1 k-point) and 68 s (bands at 3 k-points) on 16 vCPUs (AMD EPYC).", "Our DFT code, r²SCAN DFPT permittivity and Born charges with their ground state (8 atoms, 32 k-points): 7.5 min on 4 vCPUs (Intel Xeon 6975P-C).", "Our DFT code, r²SCAN DFPT Γ-point phonons with their ground state (8 atoms, 32 k-points): 12 min on 4 vCPUs (Intel Xeon 6975P-C).", "pydefect, finite-size charge corrections, 10 runs: 2 to 3 s each on 4 vCPUs, summing to 23 s.", "Its runs, timed or not, include those on the perfect crystal, and any on an element, but not those behind its hull of competing phases."]}}